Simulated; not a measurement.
{"formula": "FeV2O4", "space_group": "Fd-3m", "property": "relaxed structure and ground state", "method": {"name": "optB88-vdW", "program": "VASP 6.6.1", "in_general": "The crystal is relaxed with density functional theory in VASP, a plane-wave PAW code, using optB88-vdW, a nonlocal van der Waals functional, with spin. DFT starts from a learned potential's guess (PET-MAD or PET-OMat) where that lies near the starting structure, and from the starting structure too where the guess goes far. A few collinear magnetic orders are tried wherever a moment survives, and the relaxation keeps the starting symmetry unless such an order lowers it. All this is at 0 K, for perfectly ordered crystals, without zero-point energy, spin–orbit coupling or a Hubbard U. VASP gives the energies, forces and stresses, and our own optimiser moves the atoms and the cell, with the stress corrected for the finite cutoff.", "caveats": ["This functional's exchange is a GGA's, which makes a magnetic insulator's gap far too narrow, or closes it. In our test rev-vdW-DF2 gave NiCl₂ 1.0 eV, where HSE06 gave 4.2.", "The ground state's runs didn't search the filling of the open d or f shell, so a state of lower energy, perhaps with a gap, may have been missed."]}, "notes": ["This functional's exchange is a GGA's, which makes a magnetic insulator's gap far too narrow, or closes it. In our test rev-vdW-DF2 gave NiCl₂ 1.0 eV, where HSE06 gave 4.2."], "values": {"volume_Å3_per_atom": 10.54, "density_g_per_cm3": 4.99, "formation_energy_eV_per_atom": -2.174, "band_gap_eV": 0.0, "magnetic_order": "ferrimagnetic", "net_spin_moment_μB_per_formula_unit": 0.0, "largest_atomic_spin_moment_μB": 3.09}, "structure": {"origin_choice": 2, "cell": {"a": 8.388}, "sites": [["Fe", "8a", 0.125, 0.125, 0.125], ["V", "16d", 0.5, 0.5, 0.5], ["O", "32e", 0.2588, 0.2588, 0.2588]], "relaxed_in": "optB88-vdW", "starting_structure": "a measured one from the Crystallography Open Database", "before_relaxation": {"space_group": "Fd-3m", "origin_choice": 2, "cell": {"a": 8.453}, "sites": [["Fe", "8a", 0.125, 0.125, 0.125], ["V", "16d", 0.5, 0.5, 0.5], ["O", "32e", 0.261, 0.261, 0.261]]}}, "measured": ["Measured at an unlisted temperature: a = 8.453 Å (Reuter et al., Zeitschrift für anorganische und allgemeine Chemie, 1969; COD 9012329). The relaxed volume is 2.3% smaller. In the measured cell, the relaxed fractional coordinates put every atom within 0.04 Å of its measured place."], "notes_on_the_results": {"notes": ["Relaxed FeV₂O₄: space group Fd-3m, 14 atoms in the primitive cell, 10.54 Å³ per atom, 4.99 g/cm³", "Neighbours: Fe has 4 O at 1.94 Å [FeO₄ tetrahedron]. V has 6 O at 2.03 Å [VO₆ octahedron, angles 86 to 94°]. O has 1 Fe at 1.94 Å and 3 V at 2.03 Å. The shortest V–V distance is 2.97 Å, Fe–V 3.48 Å and Fe–Fe 3.63 Å.", "Formation energy: −2.174 eV per atom, from ferromagnetic bcc Fe (space group Im-3m), bcc V (space group Im-3m) and O₂ molecules.", "Magnetism: ferrimagnetic, with no net moment. Spins are parallel out to 2.97 Å, and opposed in all of the Fe–V pairs at 3.48 Å and in none of the Fe–Fe pairs at 3.63 Å. The moments within atomic spheres, whose radii are about 0.4 of each atom's shortest bond and so grow with it, are Fe 3.09, V −1.48, O 0.07 μB.", "This is the lowest state found from 20 collinear starts. On the structure relaxed from parallel spins, rougher runs with fewer k-points give the states these energies in meV per Fe or V atom, by the share of pairs that are opposed: this order (none of V–V at 2.98 Å, all of Fe–V at 3.49 Å and none of Fe–Fe at 3.64 Å), −262; half of V–V at 2.98 Å, 3/4 of Fe–V at 3.49 Å and none of Fe–Fe at 3.64 Å, −239; 2/3 of V–V at 2.98 Å, half of Fe–V at 3.49 Å and all of Fe–Fe at 3.64 Å, −221; parallel, 0. With each relaxed and with the full k-points, the lowest of them no longer lies lower. The list leaves out further states, from −212 up.", "Band gap (optB88-vdW): none, so it is a metal. The density of states at the Fermi level, averaged over about 0.1 eV, is 1.01 per eV per atom. Its spin polarisation is 100%, in favour of the spin of the negative moments. It is a half-metal: the spin of the positive moments has a gap of 1.56 eV, with the Fermi level 1.45 eV above the gap's lower edge."]}, "run_times": {"this_calculation": ["VASP, optB88-vdW single point, 28 runs (14 atoms): from 45 s (3×3×3 k-mesh, spin-polarised, light settings) to 4.9 min (7×7×7 k-mesh, spin-polarised) on 16 vCPUs, summing to 62 min.", "VASP, optB88-vdW single point, 4 runs (28 atoms, spin-polarised, light settings): from 3.1 min to 7.2 min (both of those: 64 k-points) on 32 vCPUs, summing to 19 min.", "The learned potential PET-OMat, finite-difference Hessian to precondition DFT's relaxation, 4 runs (14 atoms): 9 to 10 s each on 4 vCPUs (Intel Xeon), summing to 37 s.", "VASP, optB88-vdW relaxation, 4 runs (14 atoms, spin-polarised): from 7.2 min (5×5×5 k-mesh, 4 steps) to 21 min (5×5×5 k-mesh, 6 steps) on 16 vCPUs, summing to 46 min.", "VASP, optB88-vdW single point with band energies (14 atoms, 7×7×7 k-mesh, bands at 49 k-points, spin-polarised): 6.4 min on 16 vCPUs (Intel Xeon).", "Together these used 41 vCPU-hours."]}}